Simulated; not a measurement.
{"formula": "Mg2Ag7In2", "space_group": "Imm2", "property": "orbital make-up of the electronic states", "method": {"name": "r²SCAN, with Löwdin's projections of the states", "program": "our DFT code", "known_error": "In our tests on 61 crystals, our DFT code and VASP agreed within 0.05 eV on a centre and 1 point on a share nine times in ten, but another choice of orbitals often changes a share by 10 to 60% of itself, and typically moves a centre by 0.1 eV, or by 0.3 for an early metal's d and 0.7 for a metal's p."}, "notes": ["Our DFT code projects the states on free atoms' orbitals, made orthogonal by Löwdin's method, and our own script averages over energy, so counts and shares are approximate.", "A shell's centre is the mean energy of the middle 80% of its filled states, over all its element's atoms, and its marks are the means around their 10% and 90% points. Its count includes its share of the bonds, so a formally empty shell has one too.", "Energies are from the Fermi level, and states are counted down to −12 eV, or −17 for In 5s and In 5p. A shell may have gaps between its marks, so its centre is a mean and needn't be a level. Weight in a distant band can pull a mark far out, and the centre too.", "Densities of states are of both spins, and are converged to about 5%, except beside narrow peaks and in dips. Those at the Fermi level are averaged over about 0.1 eV, so beside a steep edge they take in its tail.", "These states are calculated without spin–orbit coupling, which would split In 5p."], "caution": "Some of these results are doubtful; see the notes after them.", "structure": {"cell": {"a": 4.601, "b": 11.737, "c": 7.771}, "sites": [["Mg", "2a", 0, 0, 0], ["Mg", "2b", 0, 0.5, 0.0902], ["Ag", "2a", 0, 0, 0.3695], ["Ag", "4d", 0, 0.1302, 0.684], ["Ag", "4d", 0, 0.3775, 0.7533], ["Ag", "4d", 0, 0.3533, 0.3985], ["In", "4d", 0, 0.2421, 0.0687]], "relaxed_in": "r²SCAN", "starting_structure": "a calculated one from the Alexandria database"}, "values": {"filled_shells": {"Ag 4d": {"electrons_per_atom": 9.8, "centre_eV": -5.03, "lower_mark_eV": -6.0, "upper_mark_eV": -3.9}, "In 5s": {"electrons_per_atom": 1.5, "centre_eV": -5.79, "lower_mark_eV": -8.1, "upper_mark_eV": -1.4}, "In 5p": {"electrons_per_atom": 2.9, "centre_eV": -2.81, "lower_mark_eV": -6.2, "upper_mark_eV": -0.4}}, "states_at_the_fermi_level_per_eV_per_atom": 0.27, "mean_states_per_eV_per_atom_in_ranges_from_the_fermi_level": {"−1.5 to 0 eV": 0.31, "−0.3 to 0 eV": 0.31, "0 to 0.3 eV": 0.25, "0 to 1.5 eV": 0.24}, "shares_at_the_fermi_level_percent": {"In 5p": 44, "Ag 4d": 9, "In 5s": 5, "the rest": 42}, "states_at_the_fermi_level_per_eV_per_atom_of_its_element": {"Ag 4d": 0.038, "In 5s": 0.075, "In 5p": 0.65}}, "ground_state": {"method": "r²SCAN", "program": "our DFT code", "energy_above_hull_meV_per_atom": 57, "magnetic_order": "none"}, "notes_on_the_results": {"notes": ["Within 1.5 eV of the Fermi level the density of states, per eV and atom and averaged over about 0.1 eV, is highest (0.35) at −0.30 eV. Within 1.5 eV of the Fermi level it is lowest (0.22) at +1.20 eV.", "The rest of the states lies in shells that aren't named, such as most elements' outer s, or in no orbital, as between the atoms. At the Fermi level it is so large that the named shells are a poor description. Most metals' empty p shells aren't projected on, so their neighbours' counts and shares take in part of that weight.", "The remaining notes are on the crystal's structure and ground state.", "The crystal's relaxation moved far from the starting structure."]}, "run_times": {"this_property": ["Our DFT code, r²SCAN single point with density of states (11 atoms, 9×9×9 k-mesh, 17×17×17 k-mesh for the density of states): 4.7 min on 16 vCPUs (Intel Xeon)."]}}